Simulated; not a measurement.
{"formula": "YAu4Zn", "space_group": "C2/m", "property": "Bader charges", "method": {"name": "r²SCAN, with Bader's analysis of the density", "program": "our DFT code", "known_error": "In our tests on over 100 crystals, our DFT code's and VASP's mean charges of an element differed by 0.01 e in the median, and by about 0.3 e at most, in perchlorates, where our DFT code's match a calculation with all the electrons."}, "notes": ["Sites are numbered by element in the order of the structure's list, and are given only where an element's atoms differ by 0.05 e or more.", "A Bader charge is not an oxidation state: in a salt it's usually smaller, and in an alloy it also counts how the atoms share the space.", "Our own script averages the atoms' charges, and gives any maximum of the density on a bond between two like atoms of a non-metal or metalloid to those atoms.", "Electrons between the atoms, as in an electride, count as an atom's unless the density has a maximum there.", "The values leave out spin–orbit coupling."], "values": {"mean_charges_e": {"Y": 1.9, "Au": -0.62, "Zn": 0.56}, "charges_of_unlike_sites_e": {"Au1": -0.57, "Au2": -0.55, "Au3": -0.67}, "mean_basin_volumes_Å3": {"Y": 15.3, "Au": 22.5, "Zn": 12.0}}, "structure": {"cell": {"a": 8.01, "b": 6.554, "c": 8.96, "beta": 93.29}, "sites": [["Y", "4i", 0.1855, 0, 0.7996], ["Au", "4g", 0, 0.2929, 0], ["Au", "4i", 0.2201, 0, 0.1311], ["Au", "8j", 0.1151, 0.2154, 0.3875], ["Zn", "4i", 0.3961, 0, 0.3803]], "relaxed_in": "r²SCAN", "starting_structure": "a calculated one from the Alexandria database"}, "ground_state": {"method": "r²SCAN", "program": "our DFT code", "energy_above_hull_meV_per_atom": 68, "magnetic_order": "none"}, "run_times": {"this_property": ["Our DFT code, r²SCAN single point with Bader charges (12 atoms, 384 k-points): 32 s on 16 vCPUs (Intel Xeon)."]}}